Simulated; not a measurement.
{"formula": "Rb5CuAs2", "space_group": "P6_3/mmc", "property": "effective masses", "method": {"name": "r²SCAN+rVV10 without spin–orbit coupling or phonons, as the bare bands' conductivity masses, averaged over each edge's carriers at 300 K", "program": "The DFT code and BoltzTraP2 26.3.1"}, "notes": ["A carrier's mass is the harmonic mean over directions.", "The distance to the next band is the least at one k-point, among the states within 0.1 eV of the edge."], "caution": "Some of these results are doubtful; see the notes after them.", "structure": {"cell": {"a": 5.942, "c": 19.137}, "sites": [["Rb", "2c", "1/3", "2/3", 0.25], ["Rb", "4e", 0, 0, 0.1494], ["Rb", "4f", "1/3", "2/3", 0.05], ["Cu", "2d", "1/3", "2/3", 0.75], ["As", "4f", "1/3", "2/3", 0.6294]], "relaxed_in": "r²SCAN+rVV10", "starting_structure": "a calculated one, made by putting other elements into a structure from the Materials Project or the Crystallography Open Database and relaxing it with the learned potential PET-OMat"}, "values": {"electron_mass_mₑ": 0.26, "electron_masses_by_direction_mₑ": {"in the ab plane": 0.31, "along c": 0.2}, "electron_density_of_states_mass_mₑ": 0.26, "effective_density_of_conduction_states_at_300_K_per_cm3": 3.3e+18, "conduction_bottom_at": "Γ", "distance_to_the_next_conduction_band_eV": 0.75, "hole_mass_mₑ": 2.3, "hole_masses_by_direction_mₑ": {"in the ab plane": 2.3, "along c": 2.5}, "hole_density_of_states_mass_mₑ": 4.4, "effective_density_of_valence_states_at_300_K_per_cm3": 2.3e+20, "valence_top_at": "M", "distance_to_the_next_valence_band_eV": 0.0}, "ground_state": {"method": "r²SCAN+rVV10", "program": "dft", "energy_above_hull_meV_per_atom": 7, "magnetic_order": "none"}, "notes_on_the_results": {"notes": ["The gap of these bands, 0.30 eV, is well under HSE06's with spin–orbit coupling, 0.69, so a light band's mass is probably too light.", "The remaining notes are on the crystal's structure and ground state.", "The crystal lies 7 meV per atom above another structure of this formula, one from Alexandria in space group R-3m.", "In r²SCAN+rVV10, a gap as narrow as this crystal's is often half the real one, or less."], "on_the_method": {"known_error": "These bands' gap is far from HSE06's, which our tests don't cover, and a light band's mass can then be off by a factor of two or more."}}, "run_times": {"this_property": ["r²SCAN+rVV10 single point with band energies, 6 runs (16 atoms, 54 k-points): from 5 s (bands at 10 k-points) to 73 s (bands at 320 k-points) on 16 vCPUs, summing to 2.6 min.", "BoltzTraP2, band interpolation and Boltzmann transport (16 atoms, 6 bands, 150 irreducible k-points): 9 s on 4 vCPUs (AMD EPYC).", "Together these used 43 vCPU-minutes."]}}